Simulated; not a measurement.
{"formula": "Sr2ZnP2", "space_group": "Cmc2_1", "property": "point defect", "of": {"defect": "P vacancy", "site": ["P", "4a", 0, 0.4385, 0.7982]}, "method": {"name": "HSE06 supercell at one k-point, with the atoms held where r²SCAN+rVV10 left them after a search in PBEsol, and corrected for its size", "program": "VASP 6.6.1, with our DFT code for the band gap and the permittivities, and pydefect 0.10.1 for the correction", "known_error": "Seven anion vacancies' levels were 0.5 eV from measured ones on average."}, "notes": ["Charges from +3 to −1 were calculated, in a supercell of 50 atoms whose images lie 11.1 Å apart. There, at one mean-value k-point, away from Γ, VASP relaxed twelve defect structures with PBEsol, and then, with r²SCAN+rVV10, the best at each charge that the defect held. A relaxation stops, often at its first step in the second functional, once it is predicted to gain under 4 meV more in the first or 8 meV in the second, and that gain is counted. One that runs out of steps may have up to 50 meV left. The size correction (after Kumagai and Oba) uses a static permittivity of 14.3 to 18.2 by axis. Of two sites it is on the one that is lowest at a charge of +3, by 0.42 eV in PBEsol. Its other charges were started only there, and on another site its levels may differ.", "The remaining notes are on the crystal's structure and ground state.", "The gap in r²SCAN+rVV10 is typically 20 to 30% too narrow, by our tests."], "caution": "Some of these results are doubtful; see the notes after them.", "values": {"host_band_gap_eV": 1.54, "stable_charges": [2, 1, 0, -1], "further_charges_may_be_stable": true, "transition_levels": [{"charges": "+2/+1", "above_valence_band_eV": 0.57, "below_conduction_band_eV": 0.98}, {"charges": "+1/0", "above_valence_band_eV": 1.23, "below_conduction_band_eV": 0.32}, {"charges": "0/-1", "above_valence_band_eV": 1.45, "below_conduction_band_eV": 0.09}]}, "structure": {"cell": {"a": 4.197, "b": 16.093, "c": 7.395}, "sites": [["Sr", "4a", 0, 0.0348, 0], ["Sr", "4a", 0, 0.2064, 0.3281], ["Zn", "4a", 0, 0.4054, 0.1412], ["P", "4a", 0, 0.165, 0.7215], ["P", "4a", 0, 0.4385, 0.7982]], "relaxed_in": "r²SCAN+rVV10", "starting_structure": "a calculated one from the Alexandria database"}, "ground_state": {"method": "r²SCAN+rVV10", "program": "our DFT code", "energy_above_hull_meV_per_atom": 0, "magnetic_order": "none"}, "notes_on_the_results": {"notes": ["VASP then ran HSE06 on five of the defect's structures and on the perfect cell, with the atoms held. Those are the states that were stable in r²SCAN or might become so, and the hybrid hasn't tested any other charge. The valence-band top is the perfect cell's highest level, moved by r²SCAN's step from its k-point to the true top, and the gap of 1.5 eV is HSE06's by our DFT code.", "As the Fermi level rises through the gap, the defect's charge seems to go from +2 to +1, then 0, then −1. (+2/+1) lies 0.57 eV above the valence-band top and 0.98 eV below the conduction-band bottom. (+1/0) lies 1.23 eV above the valence-band top and 0.32 eV below the conduction-band bottom. (0/−1) lies 1.45 eV above the valence-band top and 0.09 eV below the conduction-band bottom.", "Counting from the valence-band top, the study from r²SCAN+rVV10's energies, in the same gap, has (+2/+1) at 0.58 eV; (+1/0) at 1.15 eV; (0/−1) at 1.43 eV.", "At a charge of +2, with one unpaired electron, its 2 nearest Zn (at first 2.59 to 2.77 Å away) move about 0.45 Å outwards, and its 6 nearest Sr (at first 3.01 to 3.15 Å away) move about 0.05 Å outwards. At a charge of +1, its 2 nearest Zn (at first 2.59 to 2.77 Å away) move about 0.2 Å outwards, and its 6 nearest Sr (at first 3.01 to 3.15 Å away) move by under 0.05 Å on average. At a charge of 0, with one unpaired electron and 44% of the atoms' spin on two Zn, its 2 nearest Zn (at first 2.59 to 2.77 Å away) move by up to 0.1 Å outwards and 0.2 Å inwards, and its 6 nearest Sr (at first 3.01 to 3.15 Å away) move by up to 0.1 Å outwards and 0.2 Å inwards. At a charge of −1, its 2 nearest Zn (at first 2.59 to 2.77 Å away) move about 0.15 Å inwards, and its 6 nearest Sr (at first 3.01 to 3.15 Å away) move by up to 0.2 Å outwards and 0.2 Å inwards.", "The study in r²SCAN has these doubts, which the hybrid hasn't tested. With the Fermi level at the conduction-band bottom, Zn on P's site and a distant vacancy of Zn together cost 0.7 eV less, so there this vacancy may turn into such a pair. A separate search, for the crystal's doping limits, found this defect lower, with a formation energy at the valence-band top of 2.65 eV at a charge of −1 and 4.36 eV at −2, though perhaps on another site. So a stable charge or a level may be missing or wrong here.", "The charge 0 is stable by only 0.11 eV, which is within this method's error, so it may not be stable at all. The level (0/−1) lies so near the conduction-band bottom that the charge −1 may not be stable."]}, "run_times": {"this_property": ["Our DFT code, r²SCAN single point, 2 runs (10 atoms): 15 s (160 k-points) and 18 s (48 k-points) on 4 vCPUs (AMD EPYC).", "Our DFT code, r²SCAN single point with band energies, 2 runs (10 atoms, 48 k-points): 11 s (bands at 8 k-points) and 24 s (bands at 66 k-points) on 4 vCPUs (AMD EPYC).", "Our DFT code, HSE06 single point (10 atoms, 80 k-points): 48 s on 16 vCPUs (AMD EPYC).", "Our DFT code, r²SCAN single point with band energies (10 atoms, 80 k-points, bands at 4 k-points): 19 s on 4 vCPUs (Intel Xeon).", "Our DFT code, r²SCAN DFPT Γ-point phonons, permittivity and Born charges with their ground state (10 atoms, 120 k-points, 540-point k-mesh for the density and further k-points of its own for the field's response): 68 s on 16 vCPUs (AMD EPYC).", "pydefect, finite-size charge corrections, 17 runs: 1 to 3 s each on 4 vCPUs, summing to 37 s.", "Its runs, timed or not, include those on the perfect crystal, and the semilocal search for the defect's structures."]}}